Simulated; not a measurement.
{"film": "amorphous In–Ga–Zn oxide (In:Ga:Zn = 4:1:1)", "defect": "an added H₂ molecule", "series": "H₂ molecules in amorphous In–Ga–Zn oxide (In:Ga:Zn = 4:1:1), from site to site", "method": "Plane-wave PAW DFT in our DFT code, at the one k-point (¼, ¼, ¼) and at the film's own fixed lattice. r²SCAN found the structures, with the middle of a smooth cutoff at 330 eV in the searches and then at 540 eV. HSE06, DD-PBE0 and HISS are single points at those structures, at 510 eV. DD-PBE0 has 1/ε∞ = 0.257 of exact exchange, by the film's calculated ε∞, and HISS is a double range-separated hybrid. An even number of electrons was relaxed without spin, and then tested for a lower magnetic state in r²SCAN, but in the hybrids only at saddles with a narrow gap. \"HSE06, relaxed\" is no single point, but has each structure converged again in HSE06. At each charge DFT relaxed starting structures about the site, and for a full shell that stayed there a learned potential proposed more. The lowest form at the site was taken, which needn't be the lowest in the cell. Where hops were searched, it then settled, step by step, into any lower minimum that it reaches with its electrons kept, either over less than 0.2 eV or, if that minimum is no hop away, by a way no higher than its lowest hop. Values are for the settled form unless they say otherwise. Only intact H₂ was searched, and a split pair may lie lower. Its turning is treated as a harmonic vibration, which is crude in a wide void. A formation energy has the Fermi level at the conduction edge, counts O from ½O₂ and H from ½H₂ at rest, and has Kumagai and Oba's correction for a charge's images. A level (q/q′) is the Fermi level at which those charges tie. Levels are counted from the same method's conduction edge in the perfect cell, with its atoms at rest, so a negative one is in the gap and a positive one in the band. That edge is at Γ, from a 2×2×2 mesh. Electrons that spread over more than a quarter of the atoms are the band's, and give no value. Atoms' shares and charges, lengths and harmonic wavenumbers are r²SCAN's. A free energy adds the ideal gas and three modes for each atom that comes or goes, and no other change in the film's vibrations or edges. To see whether the glass itself had relaxed, each full shell's form was undone, with any missing O put back in the best of up to 25 holes. A form one hop away wasn't, and may include such a gain. It's the end of one of the lowest few hops, and others may end lower. In, Ga and Zn count as bonded to O within 2.65, 2.35 and 2.5 Å, and to H within 2.45, 2.2 and 2.25. A bond to O is broken or made if it passes that by 0.15 Å on both sides. Coordinates are in Å from the O, the vacant site, the H or the middle of two H.", "film's_making": "The film is modelled by 7 cubic, periodic and stoichiometric cells of 174 atoms, with no surface and no hydrogen of their own. A learned potential cooled each from a melt, at 10 K/ps from 1,900 to 700 K, at no pressure. 1 more of this film's cells was dropped for beginning to crystallise. r²SCAN relaxed the cells to zero pressure, though a cube keeps a shear stress of about 1 GPa, and aged them: it put a vacancy (neutral, and +2) or a proton at each O, or a hydride beside each metal atom, relaxed, undid that and relaxed again, and kept any form that was over 0.04 eV lower with no O–O or metal–metal bond. A wider search can still find lower ones. A sputtered or ALD film isn't made so, and its structure may differ.", "known_errors": "At 34 sites r²SCAN's search was repeated with twice the effort and another seed. Of their 60 forms, 49 kept their energy within 0.05 eV. Seven came out lower, by up to 0.4 eV (about 30% of r²SCAN's gap), and four higher, by up to 0.75. Forms in five compositions were relaxed again in cells eight times as large, in r²SCAN at the lower cutoff and with no new search. Some bare vacancies then gave their electrons to the band, and fell by 0.4 to 1.5 eV (30% of r²SCAN's gap or more), so the small cell can hold forms that a film wouldn't. They were all three neutral ones whose filled level lay within 0.3 eV of the conduction edge, three of 13 from there to 0.7, and seven of nine at +1 within 0.6, but none of 13 deeper forms. With electrons kept at the defect, 39 levels moved by 0.05 eV (root mean square; 4% of that gap), and 81 formation energies by 0.06, but 20 others, in which more than five atoms move over 0.5 Å, by 0.18 (15%). At the same structures, 16 r²SCAN levels differed in VASP by 0.04 eV, and 40 formation energies by 0.07 (root mean squares; 3 and 5% of the gap). From each method's conduction edge, 29 levels lay on average 0.57 eV higher in r²SCAN than in the RPA with G₀W₀'s edge, and 0.40 higher in HSE06 (19 and 14% of G₀W₀'s gap). DD-PBE0's and HISS's differed from the RPA's by 2 and 5% of it (root mean squares), though their gaps are 17% wider.", "lab_check": "We found no measured energy of H₂ in such a film, so that is unchecked. In crystalline ZnO, r²SCAN's harmonic H–H stretch was 1.4% under the one that measured lines imply.", "cell": {"atoms": "In48 Ga12 Zn12 O102", "side_Å": 13.23, "film's_density_g/cm³": 6.37}, "site": "cell 2, site 165, an O that was chosen beside its cell's widest void", "cell's_gap_eV": {"r²SCAN": 1.15, "HSE06": 2.21, "DD-PBE0": 2.96, "HISS": 3.09, "HSE06, relaxed": 2.27}, "charges": [{"charge": "0", "starting_structures": "33, of which 2 went to another place or bonding", "hydrogen_is": "H₂", "hydrogen": [{"nearest_O_Å": 2.435, "other_H_Å": 0.746, "Bader_charge_e": -0.02}, {"nearest_O_Å": 2.132, "other_H_Å": 0.746, "Bader_charge_e": 0.0}], "from_the_chosen_site_Å": 2.44, "film's_change": {"furthest_move": "O by 0.39 Å", "bonds_broken": "1 Ga–O", "bonds_made": "1 In–O"}, "atoms_within_3.5_Å_xyz": "H -0.20 -0.29 -0.12; H 0.20 0.29 0.12; O 1.31 1.79 1.14; O -1.88 1.06 -1.33; Zn 1.91 0.05 1.70; O 0.77 -1.81 -1.77; O -2.34 -0.86 0.99; O 2.66 -0.94 0.21; Ga 1.71 -2.41 -0.26; In -0.90 -1.82 2.28; O 0.54 -0.48 3.01; Zn 1.39 -0.25 -2.77; In -2.87 1.10 0.53; O 0.67 -3.01 1.09; O -1.79 1.75 2.17; O 0.75 1.62 -2.97", "H's_wavenumbers_cm⁻¹": [4307, 594, 458, 434, 371, 277], "formation_energy_eV": {"r²SCAN": 0.22, "HSE06": 0.3, "DD-PBE0": 0.29, "HISS": 0.2, "HSE06, relaxed": 0.31}, "to_add_for_a_free_energy_eV": {"for its H, against 0.05 bar of H₂": {"100 °C": 0.6, "250 °C": 0.81, "400 °C": 1.01}}}], "note_on_the_runs": "A run of rough relaxations has up to four, with the time of all and the steps of the longest.", "run_times": ["rough r²SCAN relaxations of a search, in our DFT code, 11 runs (174 to 176 atoms): 41 to 688 s each on 8 vCPUs (AMD EPYC).", "relaxations with a learned potential, and not DFT (176 atoms): 9 s on one shared H100.", "r²SCAN relaxation and single point, in our DFT code, 3 runs (174 to 176 atoms): 250 to 278 s each on 8 vCPUs (AMD EPYC).", "single points in HSE06, DD-PBE0, HISS, with the search for lower states, in our DFT code, 2 runs (174 to 176 atoms): 53 to 54 s each on one H200.", "HSE06 relaxation and single point, in our DFT code, 2 runs (174 to 176 atoms): 22 to 31 s each on one H200.", "r²SCAN force constants by finite differences, in our DFT code (176 atoms): 526 s on 8 vCPUs (AMD EPYC).", "the molecule H₂ in each method, in our DFT code (2 atoms): 136 s on one H200.", "single points in r²SCAN, HSE06, DD-PBE0, HISS, with the search for lower states, in our DFT code (174 atoms): 131 s on one H200.", "single points in HSE06, with the search for lower states, in our DFT code (174 atoms): 41 s on one H200."]}